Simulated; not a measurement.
{"formula": "CoNi3", "space_group": "Pmmn", "property": "relaxed structure and formation energy", "method": {"name": "r²SCAN", "program": "dft", "known_error": "On magnetic metals in our tests, it missed measured formation enthalpies by 0.08 eV per atom and volumes by 2% on average. Its competing phases and elements may have used any of our builds. Put on one zero, their energies agreed within 0.13 meV per atom in nine of ten, but about one magnetic run in fifty ended in another state."}, "notes": ["A learned potential took the relaxation's first steps, and DFT finished it. No distortion of lower symmetry was looked for, except any that an order of spins or orbitals brings, so the crystal may be unstable against one.", "The hull is built from a list of measured and predicted phases of these elements, in the same method. Most of those were relaxed by a learned potential and then loosely by DFT, which in a few left the potential's cell as it was.", "In our tests the cohesive energies of 22 transition metals missed by 0.4 eV per atom on average, and a compound carries its elements' errors in proportion.", "The states at the Fermi level are averaged over about 0.1 eV.", "A label such as Ni1 counts that element's sites, in the structure's order.", "The formation energy is relative to ferromagnetic fcc Co (lower in r²SCAN than its usual form) and ferromagnetic fcc Ni.", "r²SCAN puts the magnetic metals Cr, Fe and Co too low in energy beside many of their compounds, so one that has been made can seem unstable, most of all where that element is among its competing phases. In our tests, the formation energies of CoSb, Co₂P, Zr₂Co, HfCo₂, FeGe, FeSi and Cr₃Si lay about 0.1 to 0.2 eV per atom above measured ones, but those of Pt's alloys with Cr or Fe (CrPt₃, FePt, FePt₃ and Fe₃Pt) lay about as far below.", "r²SCAN can give a metal moments that are too large, or that the real one lacks, and can choose the wrong order."], "structure": {"origin_choice": 2, "cell": {"a": 4.016, "b": 4.913, "c": 4.284}, "sites": [["Co", "2a", 0.25, 0.25, 0.1649], ["Ni", "2b", 0.25, 0.75, 0.161], ["Ni", "4e", 0.25, 0.0015, 0.6636]], "relaxed_in": "r²SCAN", "before_relaxation": {"source": "a calculated one from the Alexandria database", "space_group": "Pmmn", "origin_choice": 2, "cell": {"a": 4.063, "b": 4.972, "c": 4.319}, "sites": [["Co", "2a", 0.25, 0.25, 0.1659], ["Ni", "2b", 0.25, 0.75, 0.1633], ["Ni", "4e", 0.25, 0.0002, 0.6655]]}}, "values": {"formation_energy_eV_per_atom": 0.019, "energy_above_hull_meV_per_atom": 32, "cohesive_energy_eV_per_atom": 4.65, "band_gap_eV": 0.0, "states_at_fermi_level_per_eV_per_atom": 1.05, "unenhanced_sommerfeld_coefficient_mJ_per_K2_per_mol_of_atoms": 2.48, "density_g_per_cm3": 9.23, "volume_Å3_per_atom": 10.57, "magnetic_order": "ferromagnetic", "kind_of_order_is_decided_in_this_method": true, "net_moment_μB_per_formula_unit": 4.12, "dimensions_of_bonding": 3, "is_polar": false, "nearest_neighbours_Å": {"Ni–Ni": 2.44, "Co–Ni": 2.45}, "neighbours": {"Co": "12 Ni (2 at 2.45, 4 at 2.46 and 6 at 2.47 Å) [anticuboctahedron]", "Ni1": "4 Co (2 at 2.45 and 2 at 2.46 Å) and 8 Ni (2 at 2.46, 4 at 2.47 and 2 at 2.48 Å) [anticuboctahedron]", "Ni2": "8 Ni at 2.44 to 2.48 Å and 4 Co (1 at 2.46 and 3 at 2.47 Å) [anticuboctahedron]"}, "shortest_distances_of_other_pairs_Å": {"Co–Co": 3.47}, "lowest_mixture_of_other_formulas": [{"formula": "CoNi8", "space_group": "I4/mmm", "share_of_atoms": 0.643, "formation_energy_eV_per_atom": -0.007, "structure_is_from": "Alexandria"}, {"formula": "CoNi", "space_group": "Pmma", "share_of_atoms": 0.357, "formation_energy_eV_per_atom": -0.024, "structure_is_from": "our own calculations"}], "energy_above_that_mixture_meV_per_atom": 32}, "measured": ["Measured on Ni3Co (Fm-3m): saturation moment per atom 0.9 μB (extrapolated to 0 K and infinite field, magnetic induction).", "Measured on Co0.25Ni0.75 (alloy, fcc, Fm-3m): saturation moment per atom 0.876 μB (298 K)."], "notes_on_the_results": {"notes": ["Another structure of this formula, one built by analogy with a form of CoPt₃, in space group R-3m, lies 16 meV per atom below the crystal. That structure has a formation energy of 0.003 eV per atom and 10.5 Å³ per atom, and is listed with 4 atoms in its primitive cell. On its own mesh of k-points, that structure's gap is zero in r²SCAN."]}, "run_times": {"relaxation_and_ground_state": ["The learned potential PET-OMat, first guess at the structure, which DFT may not use (8 atoms): 12 s on 4 vCPUs (AMD EPYC).", "r²SCAN single point, 13 runs: from 14 s (8 atoms, 120 k-points, spin-polarised) to 60 s (16 atoms, 180 k-points, spin-polarised, light settings) on 4 vCPUs (Intel Xeon), summing to 8.1 min.", "r²SCAN single point, 11 runs (spin-polarised): from 11 s (16 atoms, 180 k-points, light settings) to 44 s (16 atoms, 480 k-points) on 16 vCPUs (Intel Xeon), summing to 3.8 min.", "r²SCAN relaxation, 4 runs (spin-polarised): from 20 s (8 atoms, 480 k-points, 6 steps) to 34 s (16 atoms, 240 k-points, 6 steps) on 16 vCPUs (Intel Xeon), summing to 1.9 min.", "r²SCAN single point, 4 runs (8 atoms, 360 k-points, spin-polarised, light settings): 2.3 to 2.8 min each on 4 vCPUs (Intel Xeon), summing to 10 min.", "r²SCAN single point with band energies (8 atoms, 1,008 k-points, bands at 420 k-points, spin-polarised): 41 s on 16 vCPUs (Intel Xeon).", "Together these used 3.0 vCPU-hours."]}}